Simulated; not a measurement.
{"molecule": "HfCpBr2", "what": "The cross section and rate for the ionisation of dibromo(cyclopentadienyl)hafnium by electrons, with its polarisability, in the gas", "formula": "C5H5Br2Hf", "ligands": {"Cp": "cyclopentadienyl"}, "about": "Each species is calculated as one molecule in vacuum, in its lowest form found. Molecules are chosen to fill series, and some have never been made.", "series": ["The ions of MCpBr2, in the gas", "The ions of HfBr2X, in the gas", "The ions of HfCpX2, in the gas", "The ions of HfCpₙBr2, in the gas", "The ions of HfCp₃₋ₙBrₙ, in the gas", "The ions of HfCpBrₙ, in the gas"], "method": {"structure": "The lowest form found of the neutral, a doublet, from starts that the learned potential OrbMol-v2 proposed. It was relaxed in ωB97X-D3(BJ), in PySCF.", "cross_section": "The binary-encounter-Bethe (BEB) model of Kim and Rudd (Phys. Rev. A 50, 3954), a formula with no fitted constant, on the binding and kinetic energies of Hartree–Fock orbitals from PySCF 2.15.1. Those are in def2-TZVP. The level with the largest share (100%) of the orbital that ωB97X-D3(BJ)'s ion lacks is moved to ωB97M-V's vertical ionisation energy, as is any that lies above that, and the others keep Hartree–Fock's energies, which are often too deep. The rates depend strongly on those levels, so they're rougher than the peak. It's the total over all the ions that a collision gives, but leaves out excitation followed by autoionisation. Orbitals of like energies are listed together. Atoms beyond Ne have that basis uncontracted, and SBKJC core potentials, after Huo and Kim (Chem. Phys. Lett. 319, 576). Ionisation from those cores is left out.", "on_G₀W₀'s_levels": "The same sum, on ωB97X-D3(BJ)'s orbitals in that basis, with their binding energies from PySCF's G₀W₀ (density-fitted, by analytic continuation), and with no level moved. Each estimates a band of the photoelectron spectrum, without spin–orbit coupling, though beyond about 20 eV a real band often breaks up into satellites. Levels that DFT puts deeper than 40 eV only keep DFT's energies, and are marked so. A level's make-up is Löwdin's, in the free atoms' orbitals. Each spin has levels of its own, which only roughly stand for the ion's multiplets.", "dipole_and_polarisability": "ωB97M-V without its VV10 term, in PySCF, with all electrons in x2c-TZVPPall and diffuse functions. The polarisability is the electronic part alone, from the dipole in small static fields."}, "checks_against_measurements": ["On 1 measured peak cross section of a transition metal's compound, BEB on Hartree–Fock's levels is off by 0.30 Å² (2.0%), but that is too few to judge. BEB on G₀W₀'s levels is off by 9.7%.", "The rates, and the cross sections away from the peak, aren't checked.", "On 23 measured first photoelectron bands of transition metals' compounds (mostly closed shells), G₀W₀ is off by a mean of 0.25 eV (2.6%) and at most 0.7 eV, which passes the limit of 5% that was set beforehand. Their deeper levels aren't checked.", "On 16 measured polarisabilities (of hydrides, halides, three metallocenes and OsO4), ωB97M-V is off by a mean of 0.31 Å³ (3.6%), which passes the limit of 6% that was set beforehand, as do its trends. It had no case like this one, so this counts as unchecked."], "vertical_ionisation_energy_eV": {"ωB97M-V": 6.77, "PBE0-D3(BJ)": 6.76, "r²SCAN-D4": 6.84, "B2GP-PLYP-D3(BJ)": 6.7, "CCSD(T)": 6.76}, "Hartree–Fock_orbitals_[binding_eV,kinetic_eV,electrons]": [[7.9, 28.5, 1, "moved to the ionisation energy"], [9.8, 27.5, 2], [10.3, 29.1, 2], [11.2, 17.1, 4], [11.3, 19.3, 2], [11.5, 16.9, 2], [12.2, 21.5, 2], [12.5, 20.6, 2], [15.3, 36.7, 4], [15.7, 25.7, 2], [16.0, 33.7, 4], [20.2, 26.0, 2], [21.1, 35.8, 4], [27.1, 17.1, 1], [27.1, 26.3, 1], [27.2, 29.4, 1], [27.2, 40.4, 3], [27.3, 13.8, 2], [32.9, 38.7, 2], [44.0, 44.2, 1], [45.5, 42.7, 5], [81.8, 33.0, 2], [306.7, 435.9, 10]], "BEB_cross_section_Å²": {"8 eV": 0.224, "10 eV": 0.598, "12 eV": 1.78, "15 eV": 5.0, "20 eV": 10.1, "30 eV": 16.8, "50 eV": 21.7, "70 eV": 22.4, "100 eV": 21.3, "200 eV": 16.5, "500 eV": 9.47, "1000 eV": 5.7}, "its_peak": {"eV": 67, "Å²": 22.4}, "BEB_rate_coefficient_for_Maxwellian_electrons_m³_per_s": {"kT = 2 eV": {"value": 1.1e-15, "with_the_methods'_highest_and_lowest_ionisation_energies": [1.1e-15, 1.2e-15]}, "kT = 3 eV": {"value": 7.1e-15, "with_the_methods'_highest_and_lowest_ionisation_energies": [7e-15, 7.2e-15]}, "kT = 5 eV": {"value": 3.9e-14, "with_the_methods'_highest_and_lowest_ionisation_energies": [3.9e-14, 3.9e-14]}, "kT = 10 eV": {"value": 1.8e-13, "with_the_methods'_highest_and_lowest_ionisation_energies": [1.8e-13, 1.8e-13]}}, "on_G₀W₀'s_levels": {"G₀W₀_levels_[binding_eV,kinetic_eV,electrons,make-up]": [[6.7, 28.4, 1, "73% Hf 5d"], [9.6, 27.2, 2, "54% C 2p, 43% Br 4p"], [10.0, 30.6, 2, "84% C 2p"], [10.7, 17.5, 3, "90% Br 4p"], [10.7, 19.8, 3, "77% Br 4p"], [11.0, 17.2, 2, "87% Br 4p"], [11.5, 22.6, 2, "71% Br 4p"], [11.8, 21.0, 2, "79% Br 4p"], [13.9, 37.2, 4, "78% C 2p"], [14.3, 25.9, 2, "84% C 2p"], [14.5, 34.8, 4, "70% C 2p, 26% H 1s"], [18.3, 26.4, 2, "56% C 2p, 29% H 1s"], [18.7, 36.7, 4, "49% C 2p, 25% C 2s"], [23.1, 14.3, 4, "90% Br 4s"], [23.3, 42.1, 4, "54% C 2s, 29% C 2p"], [27.8, 39.2, 2, "61% C 2s, 24% C 2p"], [41.1, 43.1, 3, "98% Hf 5p", "DFT's"], [41.5, 42.9, 3, "98% Hf 5p", "DFT's"], [73.6, 33.6, 2, "97% Hf 5s", "DFT's"], [280.6, 435.4, 10, "99% C 1s", "DFT's"]], "BEB_cross_section_Å²": {"8 eV": 0.234, "10 eV": 0.661, "12 eV": 2.36, "15 eV": 6.12, "20 eV": 11.9, "30 eV": 19.4, "50 eV": 24.6, "70 eV": 25.1, "100 eV": 23.8, "200 eV": 18.2, "500 eV": 10.4, "1000 eV": 6.23}, "its_peak": {"eV": 64, "Å²": 25.2}, "BEB_rate_coefficient_for_Maxwellian_electrons_m³_per_s": {"kT = 2 eV": 1.4e-15, "kT = 3 eV": 8.6e-15, "kT = 5 eV": 4.6e-14, "kT = 10 eV": 2.1e-13}, "agreement": "Its first level, at 6.74 eV, is within 1% of ωB97M-V's vertical ionisation energy without its spin–orbit shift. Its peak is 12% above that on Hartree–Fock's levels, and its rate at kT = 3 eV is 20% above theirs."}, "in_ωB97M-V": {"dipole_moment_D": 3.59, "mean_polarisability_Å³": 19.9}, "atoms_in_ωB97X-D3(BJ)_Å": "Hf 0.000 0.000 0.000; C -0.660 -0.304 -2.315; C 0.153 0.864 -2.276; C -0.559 1.860 -1.552; C -1.788 1.307 -1.128; C -1.853 -0.039 -1.584; H -0.399 -1.248 -2.793; H 1.126 0.990 -2.752; H -0.199 2.864 -1.324; H -2.537 1.811 -0.518; H -2.686 -0.727 -1.438; Br 0.067 1.416 2.061; Br 1.072 -2.250 0.170", "run_times": ["ωB97X-D3(BJ) relaxations of a neutral species, with its vibrations, and its single points in four functionals and with spin–orbit coupling, and its ions at that structure, its Hartree–Fock orbitals and its dipole in small fields, in PySCF (13 atoms): 2,232 s on 8 vCPUs (AMD EPYC).", "ωB97X-D3(BJ) single points of a neutral and its cation, with the neutral's Hartree–Fock orbitals and G0W0 levels, in PySCF (13 atoms): 326 s on 8 vCPUs (Intel Xeon)."]}